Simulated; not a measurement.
{"formula": "Ba2YInSe5", "space_group": "Cmc2_1", "property": "phonon spectrum", "method": {"name": "harmonic phonons by finite displacements in r²SCAN+rVV10", "program": "The DFT code for the forces and phonopy 4.13 for the interpolation, with our own scripts for the force constants and sums", "known_error": "In our tests of r²SCAN on insulators without moments, the highest optical frequency at Γ, without any longitudinal shift, was typically 1.3% from the measured one (91 crystals) and the entropy at 298 K 1.2% (62), with nine in ten within about 6 and 4%, but one soft polar mode was 30% too low."}, "notes": ["The force constants are from frozen waves at 6 distinct wavevectors, on a superlattice that is at least 8 Å across.", "The LO–TO splitting is from Born charges and ε∞ found by perturbation theory with r²SCAN.", "On a superlattice under 10 Å across the displacements may be off by 5% or more, since it has few of the long waves on which they rest.", "The sums over the modes are given whether or not the crystal survives to each temperature, and leave out anharmonicity and thermal expansion.", "An instability between the calculated wavevectors could be missed, as could a weak one to a uniform strain.", "The Debye temperature is that of a Debye spectrum with the same mean frequency, and can lie far from the usual one, which rests on the sound waves.", "The dispersion's lines are in the reciprocal axes of the conventional cell, and run from Γ up to the wave that doubles the primitive cell. A point with * is interpolated, which is least sure for the lowest branches, and can make a real mode imaginary. At ζ = 0 the longitudinal modes have their shift for that direction. On a superlattice under 10 Å across, a low mode with * can be off by half or more, as one was in our test of HfVGe.", "Wavevectors q are in the reciprocal axes of the conventional cell. After ≡ comes the shortest equivalent one.", "The remaining notes are on the crystal's structure and ground state.", "The gap in r²SCAN+rVV10 is typically 20 to 30% too narrow, by our tests."], "values": {"has_imaginary_modes": false, "highest_frequency_cm-1": 251, "optical_frequencies_at_gamma_cm-1": [38, 43, 47, 49, 56, 57, 59, 60, 63, 68, 71, 71, 72, 73, 79, 80, 82, 89, 98, 103, 106, 110, 113, 115, 116, 118, 118, 122, 122, 123, 123, 134, 136, 142, 146, 153, 154, 160, 161, 168, 171, 172, 174, 189, 191, 193, 198, 198, 211, 238, 250], "frequencies_at_zone_boundary_cm-1": {"q = (0, 0, 1/2)": [24, 24, 30, 30, 40, 40, 53, 53, 56, 56, 62, 62, 70, 70, 70, 70, 74, 74, 82, 82, 94, 94, 109, 109, 110, 110, 115, 115, 117, 117, 123, 123, 125, 125, 141, 141, 147, 147, 154, 154, 162, 162, 168, 168, 173, 173, 190, 190, 198, 198, 209, 209, 249, 249], "q = (1, 0, 0) ≡ (0, 1, 0)": [25, 35, 36, 36, 40, 40, 49, 52, 56, 57, 58, 59, 65, 66, 68, 73, 78, 79, 86, 88, 94, 95, 103, 105, 110, 112, 112, 112, 117, 117, 120, 123, 124, 126, 135, 140, 141, 151, 153, 154, 162, 164, 168, 170, 175, 175, 193, 198, 198, 201, 209, 221, 238, 251], "q = (1, 0, 1/2) ≡ (0, 1, 1/2)": [33, 33, 39, 39, 42, 42, 47, 47, 53, 53, 64, 64, 66, 66, 74, 74, 79, 79, 80, 80, 95, 95, 106, 106, 109, 109, 113, 113, 116, 116, 121, 121, 122, 122, 138, 138, 151, 151, 154, 154, 164, 164, 166, 166, 174, 174, 198, 198, 200, 200, 211, 211, 247, 247], "q = (1/2, 1/2, 0)": [54, 54, 58, 58, 60, 62, 64, 67, 70, 72, 76, 78, 79, 81, 84, 85, 90, 95, 98, 101, 105, 107, 108, 111, 112, 113, 118, 120, 126, 127, 128, 131, 132, 134, 136, 138, 142, 144, 145, 146, 160, 161, 170, 170, 180, 180, 185, 187, 194, 196, 200, 201, 234, 238], "q = (1/2, 1/2, 1/2)": [55, 55, 58, 58, 60, 60, 66, 66, 71, 71, 77, 77, 79, 79, 84, 84, 90, 90, 102, 102, 106, 106, 110, 110, 113, 113, 122, 122, 123, 123, 130, 130, 132, 132, 137, 137, 143, 143, 145, 145, 160, 160, 171, 171, 180, 180, 186, 186, 195, 195, 200, 200, 236, 236]}, "dispersion_cm-1": {"(ζ, 0, 0)": {"ζ = 0": [0, 0, 0, 38, 43, 47, 49, 56, 57, 59, 60, 63, 68, 71, 71, 72, 73, 79, 80, 82, 89, 98, 103, 105, 110, 113, 115, 116, 118, 119, 122, 123, 123, 130, 134, 136, 142, 146, 154, 160, 161, 168, 171, 172, 174, 183, 189, 191, 193, 198, 211, 223, 238, 250], "ζ = 1/2*": [54, 55, 57, 58, 58, 62, 68, 69, 72, 72, 77, 77, 78, 78, 84, 84, 91, 95, 98, 102, 104, 108, 109, 111, 112, 113, 118, 120, 126, 127, 128, 131, 131, 134, 136, 137, 142, 143, 145, 146, 160, 161, 170, 171, 180, 180, 185, 187, 194, 196, 200, 201, 234, 238], "ζ = 1": [25, 35, 36, 36, 40, 40, 49, 52, 56, 57, 58, 59, 65, 66, 68, 73, 78, 79, 86, 88, 94, 95, 103, 105, 110, 112, 112, 112, 117, 117, 120, 123, 124, 126, 135, 140, 141, 151, 153, 154, 162, 164, 168, 170, 175, 175, 193, 198, 198, 201, 209, 221, 238, 251]}, "(0, ζ, 0)": {"ζ = 0": [0, 0, 0, 38, 43, 47, 49, 56, 57, 60, 60, 63, 68, 71, 71, 72, 73, 79, 80, 87, 89, 98, 103, 105, 110, 113, 116, 117, 118, 118, 122, 122, 123, 123, 134, 138, 146, 153, 154, 154, 160, 166, 171, 171, 173, 174, 189, 193, 198, 198, 210, 221, 238, 250], "ζ = 1/2*": [16, 19, 27, 36, 44, 46, 46, 54, 56, 57, 59, 61, 65, 70, 73, 77, 77, 78, 79, 86, 91, 97, 103, 105, 112, 112, 115, 115, 118, 118, 121, 121, 123, 123, 135, 139, 144, 153, 153, 154, 161, 166, 167, 171, 173, 176, 193, 196, 198, 198, 209, 221, 238, 251], "ζ = 1": [25, 35, 36, 36, 40, 40, 49, 52, 56, 57, 58, 59, 65, 66, 68, 73, 78, 79, 86, 88, 94, 95, 103, 105, 110, 112, 112, 112, 117, 117, 120, 123, 124, 126, 135, 140, 141, 151, 153, 154, 162, 164, 168, 170, 175, 175, 193, 198, 198, 201, 209, 221, 238, 251]}, "(0, 0, ζ)": {"ζ = 0": [0, 0, 0, 40, 43, 47, 49, 56, 57, 59, 60, 63, 68, 71, 72, 73, 73, 79, 81, 82, 89, 100, 104, 105, 110, 113, 115, 116, 118, 119, 122, 122, 123, 125, 136, 142, 142, 152, 153, 154, 161, 161, 168, 172, 173, 174, 190, 191, 198, 198, 205, 211, 249, 250], "ζ = 1/4*": [12, 15, 21, 34, 41, 47, 51, 54, 55, 57, 61, 65, 66, 71, 71, 71, 73, 78, 81, 82, 92, 97, 106, 107, 111, 113, 115, 115, 117, 119, 122, 123, 124, 125, 138, 142, 143, 150, 153, 154, 161, 162, 168, 170, 173, 174, 190, 191, 198, 198, 206, 211, 249, 250], "ζ = 1/2": [24, 24, 30, 30, 40, 40, 53, 53, 56, 56, 62, 62, 70, 70, 70, 70, 74, 74, 82, 82, 94, 94, 109, 109, 110, 110, 115, 115, 117, 117, 123, 123, 125, 125, 141, 141, 147, 147, 154, 154, 162, 162, 168, 168, 173, 173, 190, 190, 198, 198, 209, 209, 249, 249]}}, "density_of_states": {"bin_width_cm-1": 20, "percent_of_modes": [0, 2, 11, 14, 11, 14, 14, 7, 11, 7, 4, 2, 1]}, "mean_frequency_cm-1": 121, "mean_frequency_by_element_cm-1": {"Ba": 86, "Y": 140, "In": 122, "Se": 130}, "debye_temperature_of_the_mean_frequency_K": 231, "widest_gap_cm-1": 11, "branch_groups": [{"branches": 52, "range_cm-1": [0, 223], "kinetic_energy_percent": {"Se": 56, "Ba": 23, "Y": 11}}, {"branches": 2, "range_cm-1": [234, 251], "kinetic_energy_percent": {"Se": 52, "In": 46}}], "zero_point_energy_meV_per_atom": 22.4, "vibrational_free_energy_meV_per_atom": {"50 K": 21, "100 K": 15, "200 K": -11, "298 K": -49, "600 K": -208, "1000 K": -480}, "vibrational_entropy_J_per_K_mol_atoms": {"50 K": 6.4, "100 K": 17.1, "200 K": 32.1, "298 K": 41.5, "600 K": 58.7, "1000 K": 71.4}, "isochoric_heat_capacity_J_per_K_mol_atoms": {"50 K": 11.2, "100 K": 19.2, "200 K": 23.2, "298 K": 24.1, "600 K": 24.7, "1000 K": 24.9}, "isochoric_specific_heat_at_298_K_J_per_g_K": 0.249, "mean_on_site_force_constant_N_per_m": {"Ba": 68, "Y": 117, "In": 138, "Se": 89}, "rms_displacement_along_one_axis_at_298_K_Å": {"Ba": 0.108, "Y": 0.098, "In": 0.116, "Se": 0.106}, "rms_displacement_along_one_axis_at_0_K_Å": {"Ba": 0.041, "Y": 0.041, "In": 0.042, "Se": 0.045}, "rms_displacement_by_axis_at_298_K_Å": {"Ba": {"a": 0.096, "b": 0.113, "c": 0.113}, "Y": {"a": 0.091, "b": 0.102, "c": 0.101}, "In": {"a": 0.103, "b": 0.128, "c": 0.115}, "Se": {"a": 0.101, "b": 0.109, "c": 0.108}}}, "structure": {"cell": {"a": 4.27, "b": 18.811, "c": 13.322}, "sites": [["Ba", "4a", 0, 0.1172, 0], ["Ba", "4a", 0, 0.1325, 0.3679], ["Y", "4a", 0, 0.2107, 0.6639], ["In", "4a", 0, 0.4482, 0.2449], ["Se", "4a", 0, 0.05, 0.6314], ["Se", "4a", 0, 0.291, 0.0238], ["Se", "4a", 0, 0.3129, 0.3127], ["Se", "4a", 0, 0.3568, 0.6813], ["Se", "4a", 0, 0.4948, 0.9163]], "relaxed_in": "r²SCAN+rVV10", "starting_structure": "a measured one from the Crystallography Open Database"}, "ground_state": {"method": "r²SCAN+rVV10", "program": "dft", "energy_above_hull_meV_per_atom": 0, "magnetic_order": "none"}, "notes_on_the_results": {"notes": ["The optical frequencies at Γ are without the shift of the longitudinal modes, which takes none above the highest.", "The zone's boundary is listed only where a wave doubles the cell. The softest mode there has 44% of its kinetic energy on Se, 32% on Ba, 14% on In and 10% on Y, and moves the atoms mostly along b."]}, "run_times": {"this_property": ["r²SCAN+rVV10 single point, 145 runs: from 24 s (18 atoms, 64 k-points) to 3.2 min (36 atoms, 32 k-points) on 16 vCPUs, summing to 2.2 h.", "r²SCAN DFPT permittivity and Born charges with their ground state (18 atoms, 40 k-points, further k-points of its own for the field's response): 90 s on 16 vCPUs (AMD EPYC).", "phonopy, phonon spectrum and thermal properties from given force constants (18 atoms): 3 s on 4 vCPUs (AMD EPYC).", "phonopy, phonon density of states from given force constants (18 atoms): 2 s on 4 vCPUs (AMD EPYC).", "phonopy, phonon dispersion from given force constants (18 atoms): 1 s on 4 vCPUs (AMD EPYC).", "Together these used 35 vCPU-hours."]}}